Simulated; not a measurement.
{"formula": "Sc3PtZn", "space_group": "Cmcm", "property": "electric field gradients and quadrupole couplings", "method": {"name": "r²SCAN", "program": "dft", "known_error": "These runs use the DFT code's usual PAW data, as the ground state did."}, "notes": ["The gradients are for atoms at rest. Vzz is the tensor's principal value of largest size. A coupling is the size of eQVzz/h, for the isotope's tabulated quadrupole moment Q (Stone, IAEA, INDC(NDS)-0833, 2021). A site's number counts its element's sites in the structure's order.", "Spin–orbit coupling is left out, which can move the gradients at and beside Pt. In our tests it moved some heavy elements' by next to nothing, and Bi's in Bi₂Se₃ by over half.", "We haven't compared a gradient at Pt with measurement, so the known error doesn't cover it.", "The gradients are those of the magnetic state, whose order, uneven filling of the orbitals or slight distortion can give a site a gradient or an asymmetry that the structure's symmetry forbids. Where it makes a site's atoms differ, the largest is given. An NQR line leaves out the hyperfine field of that order, which would split it.", "The remaining notes are on the crystal's structure and ground state.", "r²SCAN can give a metal moments that are too large, or that the real one lacks, and can choose the wrong order."], "caution": "Some of these results are doubtful; see the notes after them.", "structure": {"cell": {"a": 4.677, "b": 17.65, "c": 4.678}, "sites": [["Sc", "4c", 0, 0.0634, 0.25], ["Sc", "4c", 0, 0.2498, 0.25], ["Sc", "4c", 0, 0.4354, 0.25], ["Pt", "4c", 0, 0.6593, 0.25], ["Zn", "4c", 0, 0.8465, 0.25]], "relaxed_in": "r²SCAN", "starting_structure": "a calculated one from the Alexandria database"}, "values": {"sites": {"Sc1": {"Vzz_1e21_V_per_m2": -0.83, "asymmetry": 0.38, "isotope": "45Sc", "quadrupole_coupling_size_MHz": 4.4, "highest_NQR_line_MHz": 0.928}, "Sc2": {"Vzz_1e21_V_per_m2": 0.42, "asymmetry": 0.07, "isotope": "45Sc", "quadrupole_coupling_size_MHz": 2.21, "highest_NQR_line_MHz": 0.474}, "Sc3": {"Vzz_1e21_V_per_m2": -1.25, "asymmetry": 0.9, "isotope": "45Sc", "quadrupole_coupling_size_MHz": 6.64, "highest_NQR_line_MHz": 1.3}, "Pt": {"Vzz_1e21_V_per_m2": -0.85, "asymmetry": 0.6, "Vzz_axis": "along c"}, "Zn": {"Vzz_1e21_V_per_m2": -2.27, "asymmetry": 0.04, "isotope": "67Zn", "quadrupole_coupling_size_MHz": 6.69, "highest_NQR_line_MHz": 2.0}}}, "ground_state": {"method": "r²SCAN", "program": "dft", "energy_above_hull_meV_per_atom": 88, "magnetic_order": "antiferromagnetic", "kind_of_order_is_decided_in_this_method": false}, "notes_on_the_results": {"notes": ["At Pt, a coarser mesh of k-points changes the gradient by 25%.", "By Löwdin's projections in the DFT code, Pt's d orbitals hold 9.02 electrons, and dxy + dx²−y² − (dxz + dyz)/2 − dz² is −0.01, with z along the axis of Vzz. These counts move charge from anions to cations, so they compare only between sites with like neighbours, and to about 0.03 electron. A positive imbalance makes Vzz more positive, but uneven p orbitals, which aren't counted, often outweigh it.", "The gradient at Pt is what is left of large parts that cancel.", "At Sc1, Sc2, Sc3 and Zn, a coarser mesh of k-points may change the gradient by up to a quarter, or by 0.04 × 10²¹ V/m² where it is small.", "Where the asymmetry is near 1, Vzz's sign and axis say little.", "The remaining notes are on the crystal's structure and ground state.", "The magnetic order is undecided, since the lowest states are too close to rank with confidence."]}, "run_times": {"this_property": ["r²SCAN single point with electric field gradients (20 atoms, 504 k-points, spin-polarised): 2.6 min on 16 vCPUs (Intel Xeon).", "r²SCAN single point with electric field gradients on a coarser k-mesh as a check (20 atoms, 224 k-points, spin-polarised): 2.6 min on 16 vCPUs (Intel Xeon).", "r²SCAN single point (20 atoms, 280 k-points, spin-polarised): 85 s on 16 vCPUs (AMD EPYC).", "Together these used 1.8 vCPU-hours."]}}